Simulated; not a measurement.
{"formula": "Cu2ZnSnSe4", "space_group": "I-42m", "property": "the optical frequencies, with the atoms that move in each", "method": {"name": "lattice dynamics at Γ, starting from the crystal as relaxed in BLYP", "program": "our DFT code", "run_in": "BLYP", "as_run": ["Our DFT code calculated the vibrations at Γ by perturbation theory in BLYP, for the relaxed crystal."], "in_general": "The harmonic frequencies at the zone centre of the primitive cell are calculated in the ground state's own method and magnetic order, for a metal or an insulator. They leave out the longitudinal shift, anharmonicity and the rest of the zone, so they can't show that a crystal is stable. Against 15 or more crystals' measurements, r²SCAN's and HSE06's highest frequency was typically 2 or 3% off, more if soft. Our DFT code gives the force constants, or VASP the forces on displaced atoms, from which our own scripts take them. The scripts impose the crystal's symmetry and the acoustic sum rule, and find the modes."}, "notes": ["Our DFT code calculated the vibrations at Γ by perturbation theory in BLYP, for the relaxed crystal."], "structure": {"cell": {"a": 5.895, "c": 11.777}, "sites": [["Cu", "4d", 0, 0.5, 0.25], ["Zn", "2a", 0, 0, 0], ["Sn", "2b", 0, 0, 0.5], ["Se", "8i", 0.2413, 0.2413, 0.1345]], "relaxed_in": "BLYP", "starting_structure": "a calculated one from the Materials Project"}, "values": {"lowest_optical_vibration_at_Γ_in_cm⁻¹": 59, "highest_vibration_at_Γ_without_the_longitudinal_shift_in_cm⁻¹": 198}, "notes_on_the_results": {"notes": ["Optical vibrations at Γ in cm⁻¹, each with the element that has the largest share of its kinetic energy: 59 (81% Cu), 60 (×2, 39% Cu), 76 (37% Zn), 81 (×2, 40% Cu), 124 (79% Cu), 129 (×2, 56% Cu), 147 (100% Se), 148 (×2, 51% Se), 150 (100% Se), 160 (×2, 68% Se), 161 (100% Se), 170 (81% Se), 183 (58% Se), 185 (×2, 57% Se), 198 (48% Se).", "Each element's frequency in cm⁻¹, if one of its atoms moved in every primitive cell, all in step, with the other atoms held, as a root mean square over sites and directions: Cu 106, Zn 127, Sn 135 and Se 142. The root mean square of all the frequencies at Γ, with the three acoustic ones as zero, is 131 cm⁻¹."], "on_the_method": {"caveats": ["This is the stannite ordering. Neutron studies find the kesterite ordering, with Cu and Zn partly mixed."]}}, "run_times": {"this_calculation": ["Our DFT code, BLYP DFPT Γ-point phonons with their ground state (8 atoms, 432 k-points): 3.3 min on 16 vCPUs (AMD EPYC)."]}}